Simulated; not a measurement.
{"series": "The ions of CoCl2L (L neutral), in the gas", "what_changes": "the ligand L", "about": "These values are gathered from the members' own records, and the series may have further members that aren't given here. A pair of members is compared in the methods that have both. The methods disagree on it if two put it in opposite orders, each by more than any stated margin, and it's otherwise too close to tell if one is within that margin. Signs are counted likewise. A percentage is null where the mean size is within the margin. Agreement between methods doesn't show that they're right.", "quantities": [{"quantity": "the vertical ionisation energy, in eV", "methods_and_checks": ["Single points in PySCF, in a triple-zeta basis with diffuse functions (quadruple zeta for CCSD(T)), on ωB97X-D3(BJ) structures, with a shared spin–orbit shift and, unless the value is vertical, zero-point energy. A member may never have been made. The check that follows covers only the members that are marked as within it. On 24 measured vertical ionisation energies of transition metals' compounds (d⁰ and d¹⁰ halides and oxides, metallocenes and two carbonyls), ωB97M-V is off by a mean of 0.22 eV (2.3%), which passes the limit of 5% that was set beforehand, as do its trends."], "members": [{"member": "CoCl2(C2H4) (L = C2H4, ethylene)", "ωB97M-V": 9.81, "PBE0-D3(BJ)": 9.44, "r²SCAN-D4": 8.97, "B2GP-PLYP-D3(BJ)": 9.71, "CCSD(T)": 9.63}, {"member": "CoCl2(PH3) (L = PH3, phosphine)", "ωB97M-V": 9.59, "PBE0-D3(BJ)": 9.22, "r²SCAN-D4": 8.76, "B2GP-PLYP-D3(BJ)": 9.48, "CCSD(T)": 9.4}, {"member": "CoCl2(PMe3) (L = PMe3, trimethylphosphine)", "note": "In ωB97M-V, CoCl2(PMe3)⁺ at the neutral's structure is a mixture of spins (⟨S²⟩ is 2.30, against 2.00 for a pure triplet), and no energy is corrected for that.", "ωB97M-V": 8.76, "PBE0-D3(BJ)": 8.51, "r²SCAN-D4": 8.1, "B2GP-PLYP-D3(BJ)": 8.8}, {"member": "CoCl2(AsH3) (L = AsH3, arsine)", "ωB97M-V": 9.59, "PBE0-D3(BJ)": 9.22, "r²SCAN-D4": 8.75, "B2GP-PLYP-D3(BJ)": 9.48, "CCSD(T)": 9.4}, {"member": "CoCl2(NH3) (L = NH3, ammine)", "ωB97M-V": 9.66, "PBE0-D3(BJ)": 9.27, "r²SCAN-D4": 8.76, "B2GP-PLYP-D3(BJ)": 9.6, "CCSD(T)": 9.47}, {"member": "CoCl2(NHMe2) (L = NHMe2, dimethylamine)", "ωB97M-V": 9.42, "PBE0-D3(BJ)": 9.02, "r²SCAN-D4": 8.52, "B2GP-PLYP-D3(BJ)": 9.34, "CCSD(T)": 9.24}, {"member": "CoCl2(NMe3) (L = NMe3, trimethylamine)", "ωB97M-V": 9.34, "PBE0-D3(BJ)": 8.93, "r²SCAN-D4": 8.45, "B2GP-PLYP-D3(BJ)": 9.25}, {"member": "CoCl2(py) (L = py, pyridine)", "note": "In ωB97M-V, CoCl2(py)⁺ at the neutral's structure slid away from the electronic state that it started in.", "ωB97M-V": 9.31, "PBE0-D3(BJ)": 8.96, "r²SCAN-D4": 8.43, "B2GP-PLYP-D3(BJ)": 9.26}, {"member": "CoCl2(NCMe) (L = NCMe, acetonitrile)", "ωB97M-V": 9.37, "PBE0-D3(BJ)": 8.99, "r²SCAN-D4": 8.49, "B2GP-PLYP-D3(BJ)": 9.32, "CCSD(T)": 9.19}, {"member": "CoCl2(tmeda) (L = tmeda, tetramethylethylenediamine)", "ωB97M-V": 8.23, "PBE0-D3(BJ)": 7.84, "r²SCAN-D4": 7.33, "B2GP-PLYP-D3(BJ)": 8.15}, {"member": "CoCl2(OH2) (L = OH2, aqua)", "ωB97M-V": 10.03, "PBE0-D3(BJ)": 9.64, "r²SCAN-D4": 9.09, "B2GP-PLYP-D3(BJ)": 10.11, "CCSD(T)": 9.95}, {"member": "CoCl2(OMe2) (L = OMe2, dimethyl ether)", "ωB97M-V": 9.72, "PBE0-D3(BJ)": 9.34, "r²SCAN-D4": 8.76, "B2GP-PLYP-D3(BJ)": 9.64, "CCSD(T)": 9.61}, {"member": "CoCl2(thf) (L = thf, tetrahydrofuran)", "ωB97M-V": 9.48, "PBE0-D3(BJ)": 9.1, "r²SCAN-D4": 8.52, "B2GP-PLYP-D3(BJ)": 9.42}, {"member": "CoCl2(SMe2) (L = SMe2, dimethyl sulfide)", "ωB97M-V": 9.34, "PBE0-D3(BJ)": 8.97, "r²SCAN-D4": 8.48, "B2GP-PLYP-D3(BJ)": 9.27, "CCSD(T)": 9.24}], "agreement": {"margin": 0.05, "all methods": {"on_each_member's_sign": {"agree": 14, "disagree": 0}, "on_each_pair's_order": {"agree": 73, "disagree": 0, "too_close_to_tell": 18}}, "PBE0-D3(BJ) against ωB97M-V": {"on_each_member's_sign": {"agree": 14, "disagree": 0}, "on_each_pair's_order": {"agree": 80, "disagree": 0, "too_close_to_tell": 11}, "mean_difference": -0.371, "mean_absolute_difference_as_percent_of_the_mean_size": 3.9, "mean_absolute_difference_in_changes_between_members_as_percent_of_their_mean_size": 7.2}, "r²SCAN-D4 against ωB97M-V": {"on_each_member's_sign": {"agree": 14, "disagree": 0}, "on_each_pair's_order": {"agree": 75, "disagree": 0, "too_close_to_tell": 16}, "mean_difference": -0.874, "mean_absolute_difference_as_percent_of_the_mean_size": 9.3, "mean_absolute_difference_in_changes_between_members_as_percent_of_their_mean_size": 16.1}, "B2GP-PLYP-D3(BJ) against ωB97M-V": {"on_each_member's_sign": {"agree": 14, "disagree": 0}, "on_each_pair's_order": {"agree": 83, "disagree": 0, "too_close_to_tell": 8}, "mean_difference": -0.0586, "mean_absolute_difference_as_percent_of_the_mean_size": 0.8, "mean_absolute_difference_in_changes_between_members_as_percent_of_their_mean_size": 11.7}, "CCSD(T) against ωB97M-V": {"on_each_member's_sign": {"agree": 9, "disagree": 0}, "on_each_pair's_order": {"agree": 31, "disagree": 0, "too_close_to_tell": 5}, "mean_difference": -0.156, "mean_absolute_difference_as_percent_of_the_mean_size": 1.6, "mean_absolute_difference_in_changes_between_members_as_percent_of_their_mean_size": 18.3}}}, {"quantity": "the adiabatic ionisation energy, in eV", "methods_and_checks": ["Single points in PySCF, in a triple-zeta basis with diffuse functions (quadruple zeta for CCSD(T)), on ωB97X-D3(BJ) structures, with a shared spin–orbit shift and, unless the value is vertical, zero-point energy. A member may never have been made. Each ion has the lowest form that any start reached. Other isomers weren't searched for, and may lie lower. The check that follows covers only the members that are marked as within it. On 23 measured adiabatic ionisation energies of transition metals' compounds (small oxides, carbonyls, Cp compounds and three monofluorides), ωB97M-V is off by a mean of 0.22 eV (2.9%), which passes the limit of 5% that was set beforehand, as do its trends."], "members": [{"member": "CoCl2(C2H4) (L = C2H4, ethylene)", "note": "The methods disagree on the spin of CoCl2(C2H4)⁺: the triplet is lower in ωB97M-V, by up to 0.06 eV. The relaxed CoCl2(C2H4)⁺ is taken as the quintet in every method.", "ωB97M-V": 9.56, "PBE0-D3(BJ)": 9.21, "r²SCAN-D4": 8.76, "B2GP-PLYP-D3(BJ)": 9.41, "CCSD(T)": 9.35}, {"member": "CoCl2(PH3) (L = PH3, phosphine)", "note": "The methods disagree on the spin of CoCl2(PH3)⁺: the triplet is lower in ωB97M-V, by up to 0.07 eV. The relaxed CoCl2(PH3)⁺ is taken as the quintet in every method.", "ωB97M-V": 9.35, "PBE0-D3(BJ)": 9.0, "r²SCAN-D4": 8.58, "B2GP-PLYP-D3(BJ)": 9.2, "CCSD(T)": 9.14}, {"member": "CoCl2(PMe3) (L = PMe3, trimethylphosphine)", "note": "In the reference determinant of B2GP-PLYP-D3(BJ), CoCl2(PMe3)⁺ is a mixture of spins (⟨S²⟩ is 2.57, against 2.00 for a pure triplet), which makes B2GP-PLYP-D3(BJ) less sure.", "ωB97M-V": 8.2, "PBE0-D3(BJ)": 8.0, "r²SCAN-D4": 7.61, "B2GP-PLYP-D3(BJ)": 8.3}, {"member": "CoCl2(AsH3) (L = AsH3, arsine)", "note": "The methods disagree on the spin of CoCl2(AsH3)⁺: the triplet is lower in ωB97M-V, by up to 0.03 eV. The relaxed CoCl2(AsH3)⁺ is taken as the quintet in every method.", "ωB97M-V": 9.35, "PBE0-D3(BJ)": 9.01, "r²SCAN-D4": 8.59, "B2GP-PLYP-D3(BJ)": 9.2, "CCSD(T)": 9.14}, {"member": "CoCl2(NH3) (L = NH3, ammine)", "ωB97M-V": 9.36, "PBE0-D3(BJ)": 9.03, "r²SCAN-D4": 8.54, "B2GP-PLYP-D3(BJ)": 9.26, "CCSD(T)": 9.16}, {"member": "CoCl2(NHMe2) (L = NHMe2, dimethylamine)", "ωB97M-V": 9.12, "PBE0-D3(BJ)": 8.78, "r²SCAN-D4": 8.28, "B2GP-PLYP-D3(BJ)": 9.01, "CCSD(T)": 8.92}, {"member": "CoCl2(NMe3) (L = NMe3, trimethylamine)", "note": "CoCl2(NMe3)⁺ has 1 stretched or broken Co–N bond (3.93 Å). Without the long bond, its pieces are CoCl2 (Hirshfeld charge +0.10) and C3H9N (Hirshfeld charge +0.90). So this value isn't comparable with an intact ion's. The methods disagree on the form of CoCl2(NMe3)⁺: another is lower in r²SCAN-D4, by up to 0.43 eV. The methods disagree on the spin of CoCl2(NMe3)⁺: the triplet is lower in r²SCAN-D4, by up to 0.19 eV. The relaxed CoCl2(NMe3)⁺ is taken as the quintet in every method. Its own record has more doubts.", "ωB97M-V": 8.83, "PBE0-D3(BJ)": 8.65, "r²SCAN-D4": 8.61, "B2GP-PLYP-D3(BJ)": 8.87}, {"member": "CoCl2(py) (L = py, pyridine)", "ωB97M-V": 8.91, "PBE0-D3(BJ)": 8.58, "r²SCAN-D4": 8.07, "B2GP-PLYP-D3(BJ)": 8.81}, {"member": "CoCl2(NCMe) (L = NCMe, acetonitrile)", "ωB97M-V": 9.04, "PBE0-D3(BJ)": 8.71, "r²SCAN-D4": 8.21, "B2GP-PLYP-D3(BJ)": 8.94, "CCSD(T)": 8.85}, {"member": "CoCl2(tmeda) (L = tmeda, tetramethylethylenediamine)", "ωB97M-V": 7.96, "PBE0-D3(BJ)": 7.6, "r²SCAN-D4": 7.1, "B2GP-PLYP-D3(BJ)": 7.86}, {"member": "CoCl2(OH2) (L = OH2, aqua)", "ωB97M-V": 9.6, "PBE0-D3(BJ)": 9.29, "r²SCAN-D4": 8.76, "B2GP-PLYP-D3(BJ)": 9.5, "CCSD(T)": 9.4}, {"member": "CoCl2(OMe2) (L = OMe2, dimethyl ether)", "ωB97M-V": 9.23, "PBE0-D3(BJ)": 8.91, "r²SCAN-D4": 8.33, "B2GP-PLYP-D3(BJ)": 9.12, "CCSD(T)": 8.99}, {"member": "CoCl2(thf) (L = thf, tetrahydrofuran)", "ωB97M-V": 9.0, "PBE0-D3(BJ)": 8.66, "r²SCAN-D4": 8.09, "B2GP-PLYP-D3(BJ)": 8.9}, {"member": "CoCl2(SMe2) (L = SMe2, dimethyl sulfide)", "note": "The triplet of CoCl2(SMe2)⁺ lies too close to its quintet to be sure of its spin.", "ωB97M-V": 9.1, "PBE0-D3(BJ)": 8.75, "r²SCAN-D4": 8.26, "B2GP-PLYP-D3(BJ)": 8.95, "CCSD(T)": 8.91}], "agreement": {"margin": 0.05, "all methods": {"on_each_member's_sign": {"agree": 14, "disagree": 0}, "on_each_pair's_order": {"agree": 72, "disagree": 7, "too_close_to_tell": 12}}, "PBE0-D3(BJ) against ωB97M-V": {"on_each_member's_sign": {"agree": 14, "disagree": 0}, "on_each_pair's_order": {"agree": 82, "disagree": 1, "too_close_to_tell": 8}, "mean_difference": -0.316, "mean_absolute_difference_as_percent_of_the_mean_size": 3.5, "mean_absolute_difference_in_changes_between_members_as_percent_of_their_mean_size": 10.0}, "r²SCAN-D4 against ωB97M-V": {"on_each_member's_sign": {"agree": 14, "disagree": 0}, "on_each_pair's_order": {"agree": 73, "disagree": 7, "too_close_to_tell": 11}, "mean_difference": -0.773, "mean_absolute_difference_as_percent_of_the_mean_size": 8.5, "mean_absolute_difference_in_changes_between_members_as_percent_of_their_mean_size": 30.2}, "B2GP-PLYP-D3(BJ) against ωB97M-V": {"on_each_member's_sign": {"agree": 14, "disagree": 0}, "on_each_pair's_order": {"agree": 81, "disagree": 1, "too_close_to_tell": 9}, "mean_difference": -0.0914, "mean_absolute_difference_as_percent_of_the_mean_size": 1.2, "mean_absolute_difference_in_changes_between_members_as_percent_of_their_mean_size": 13.4}, "CCSD(T) against ωB97M-V": {"on_each_member's_sign": {"agree": 9, "disagree": 0}, "on_each_pair's_order": {"agree": 31, "disagree": 0, "too_close_to_tell": 5}, "mean_difference": -0.206, "mean_absolute_difference_as_percent_of_the_mean_size": 2.2, "mean_absolute_difference_in_changes_between_members_as_percent_of_their_mean_size": 6.9}}}, {"quantity": "the adiabatic electron affinity, in eV", "methods_and_checks": ["Single points in PySCF, in a triple-zeta basis with diffuse functions (quadruple zeta for CCSD(T)), on ωB97X-D3(BJ) structures, with a shared spin–orbit shift and, unless the value is vertical, zero-point energy. A member may never have been made. Each ion has the lowest form that any start reached. Other isomers weren't searched for, and may lie lower. The check that follows covers only the members that are marked as within it. On 36 measured adiabatic electron affinities of transition metals' compounds (mostly oxides and carbonyls, with only two halides), ωB97M-V is off by a mean of 0.20 eV (9.8%), which passes the limit of 12% that was set beforehand, as do its trends."], "members": [{"member": "CoCl2(C2H4) (L = C2H4, ethylene)", "note": "In the reference determinant of CCSD(T), CoCl2(C2H4)⁻ is a mixture of spins (⟨S²⟩ is 2.22, against 2.00 for a pure triplet), which makes CCSD(T) and B2GP-PLYP-D3(BJ) less sure.", "ωB97M-V": 2.49, "PBE0-D3(BJ)": 2.52, "r²SCAN-D4": 2.81, "B2GP-PLYP-D3(BJ)": 2.35, "CCSD(T)": 2.58}, {"member": "CoCl2(PH3) (L = PH3, phosphine)", "ωB97M-V": 2.12, "PBE0-D3(BJ)": 2.05, "r²SCAN-D4": 2.29, "B2GP-PLYP-D3(BJ)": 2.48, "CCSD(T)": 2.17}, {"member": "CoCl2(PMe3) (L = PMe3, trimethylphosphine)", "ωB97M-V": 1.75, "PBE0-D3(BJ)": 1.62, "r²SCAN-D4": 1.85, "B2GP-PLYP-D3(BJ)": 2.1}, {"member": "CoCl2(AsH3) (L = AsH3, arsine)", "note": "CoCl2(AsH3)⁻ has 1 stretched or broken Co–As bond (3.78 Å). Without the long bond, its pieces are CoCl2 (Hirshfeld charge -0.92) and AsH3 (Hirshfeld charge -0.08). So this value isn't comparable with an intact ion's. In r²SCAN-D4 and B2GP-PLYP-D3(BJ) the first search's form of CoCl2(AsH3)⁻ is lower than the one given, by up to 0.12 eV.", "ωB97M-V": 2.18, "PBE0-D3(BJ)": 1.99, "r²SCAN-D4": 2.1, "B2GP-PLYP-D3(BJ)": 2.32, "CCSD(T)": 2.11}, {"member": "CoCl2(NH3) (L = NH3, ammine)", "note": "CoCl2(NH3)⁻ has 1 stretched or broken Co–N bond (3.33 Å). Without the long bond, its pieces are CoCl2 (Hirshfeld charge -0.95) and NH3 (Hirshfeld charge -0.05). So this value isn't comparable with an intact ion's.", "ωB97M-V": 1.67, "PBE0-D3(BJ)": 1.53, "r²SCAN-D4": 1.67, "B2GP-PLYP-D3(BJ)": 1.83, "CCSD(T)": 1.56}, {"member": "CoCl2(NHMe2) (L = NHMe2, dimethylamine)", "note": "CoCl2(NHMe2)⁻ has 1 stretched or broken Co–N bond (3.65 Å). Without the long bond, its pieces are CoCl2 (Hirshfeld charge -0.89) and C2H7N (Hirshfeld charge -0.11). So this value isn't comparable with an intact ion's.", "ωB97M-V": 1.54, "PBE0-D3(BJ)": 1.41, "r²SCAN-D4": 1.51, "B2GP-PLYP-D3(BJ)": 1.68, "CCSD(T)": 1.37}, {"member": "CoCl2(NMe3) (L = NMe3, trimethylamine)", "ωB97M-V": 1.45, "PBE0-D3(BJ)": 1.3, "r²SCAN-D4": 1.43, "B2GP-PLYP-D3(BJ)": 1.65}, {"member": "CoCl2(py) (L = py, pyridine)", "note": "CoCl2(py)⁻ has 1 stretched or broken Co–N bond (6.15 Å). Without the long bond, its pieces are CoCl2 (Hirshfeld charge -0.88) and C5H5N (Hirshfeld charge -0.12). So this value isn't comparable with an intact ion's. In r²SCAN-D4 the first search's form of CoCl2(py)⁻ is lower than the one given, by up to 0.14 eV. In r²SCAN-D4 the vertical affinity is above the adiabatic one, by up to 0.21 eV in electronic energy, which a method's own lowest structures and states couldn't give. These are single points on ωB97X-D3(BJ)'s, so at least one of the two values is poor there.", "ωB97M-V": 1.59, "PBE0-D3(BJ)": 1.46, "r²SCAN-D4": 1.57, "B2GP-PLYP-D3(BJ)": 1.73}, {"member": "CoCl2(NCMe) (L = NCMe, acetonitrile)", "note": "CoCl2(NCMe)⁻ has 1 stretched or broken Co–N bond (5.94 Å). Without the long bond, its pieces are CoCl2 (Hirshfeld charge -0.91) and C2H3N (Hirshfeld charge -0.09). So this value isn't comparable with an intact ion's.", "ωB97M-V": 2.12, "PBE0-D3(BJ)": 1.97, "r²SCAN-D4": 2.06, "B2GP-PLYP-D3(BJ)": 2.26, "CCSD(T)": 2.01}, {"member": "CoCl2(tmeda) (L = tmeda, tetramethylethylenediamine)", "ωB97M-V": 0.6, "PBE0-D3(BJ)": 0.46, "r²SCAN-D4": 0.62, "B2GP-PLYP-D3(BJ)": 0.72}, {"member": "CoCl2(OH2) (L = OH2, aqua)", "note": "CoCl2(OH2)⁻ has 1 stretched or broken Co–O bond (3.24 Å). Without the long bond, its pieces are CoCl2 (Hirshfeld charge -0.91) and OH2 (Hirshfeld charge -0.09). So this value isn't comparable with an intact ion's.", "ωB97M-V": 2.18, "PBE0-D3(BJ)": 2.1, "r²SCAN-D4": 2.24, "B2GP-PLYP-D3(BJ)": 2.36, "CCSD(T)": 2.1}, {"member": "CoCl2(OMe2) (L = OMe2, dimethyl ether)", "note": "CoCl2(OMe2)⁻ has 1 stretched or broken Co–O bond (4.29 Å). Without the long bond, its pieces are CoCl2 (Hirshfeld charge -0.92) and C2H6O (Hirshfeld charge -0.08). So this value isn't comparable with an intact ion's.", "ωB97M-V": 1.88, "PBE0-D3(BJ)": 1.8, "r²SCAN-D4": 1.93, "B2GP-PLYP-D3(BJ)": 2.02, "CCSD(T)": 1.74}, {"member": "CoCl2(thf) (L = thf, tetrahydrofuran)", "note": "CoCl2(thf)⁻ has 1 stretched or broken Co–O bond (4.79 Å). Without the long bond, its pieces are CoCl2 (Hirshfeld charge -0.88) and C4H8O (Hirshfeld charge -0.12). So this value isn't comparable with an intact ion's.", "ωB97M-V": 1.83, "PBE0-D3(BJ)": 1.74, "r²SCAN-D4": 1.85, "B2GP-PLYP-D3(BJ)": 1.96}, {"member": "CoCl2(SMe2) (L = SMe2, dimethyl sulfide)", "note": "CoCl2(SMe2)⁻ has 1 stretched or broken Co–S bond (4.49 Å). Without the long bond, its pieces are CoCl2 (Hirshfeld charge -0.90) and C2H6S (Hirshfeld charge -0.10). So this value isn't comparable with an intact ion's. In r²SCAN-D4 the first search's form of CoCl2(SMe2)⁻ is lower than the one given, by up to 0.09 eV.", "ωB97M-V": 1.84, "PBE0-D3(BJ)": 1.66, "r²SCAN-D4": 1.74, "B2GP-PLYP-D3(BJ)": 2.01, "CCSD(T)": 1.79}], "agreement": {"margin": 0.05, "all methods": {"on_each_member's_sign": {"agree": 14, "disagree": 0}, "on_each_pair's_order": {"agree": 75, "disagree": 6, "too_close_to_tell": 10}}, "PBE0-D3(BJ) against ωB97M-V": {"on_each_member's_sign": {"agree": 14, "disagree": 0}, "on_each_pair's_order": {"agree": 81, "disagree": 1, "too_close_to_tell": 9}, "mean_difference": -0.116, "mean_absolute_difference_as_percent_of_the_mean_size": 6.7, "mean_absolute_difference_in_changes_between_members_as_percent_of_their_mean_size": 12.2}, "r²SCAN-D4 against ωB97M-V": {"on_each_member's_sign": {"agree": 14, "disagree": 0}, "on_each_pair's_order": {"agree": 80, "disagree": 2, "too_close_to_tell": 9}, "mean_difference": 0.0307, "mean_absolute_difference_as_percent_of_the_mean_size": 4.2, "mean_absolute_difference_in_changes_between_members_as_percent_of_their_mean_size": 24.1}, "B2GP-PLYP-D3(BJ) against ωB97M-V": {"on_each_member's_sign": {"agree": 14, "disagree": 0}, "on_each_pair's_order": {"agree": 76, "disagree": 6, "too_close_to_tell": 9}, "mean_difference": 0.159, "mean_absolute_difference_as_percent_of_the_mean_size": 9.9, "mean_absolute_difference_in_changes_between_members_as_percent_of_their_mean_size": 22.7}, "CCSD(T) against ωB97M-V": {"on_each_member's_sign": {"agree": 9, "disagree": 0}, "on_each_pair's_order": {"agree": 31, "disagree": 2, "too_close_to_tell": 3}, "mean_difference": -0.0656, "mean_absolute_difference_as_percent_of_the_mean_size": 4.8, "mean_absolute_difference_in_changes_between_members_as_percent_of_their_mean_size": 28.3}}}, {"quantity": "the peak of the total cross section for ionisation by electrons, in Å²", "methods_and_checks": ["The binary-encounter-Bethe (BEB) model, on PySCF's Hartree–Fock orbitals with its threshold moved to DFT's ionisation energy, or on G₀W₀'s levels from ωB97X-D3(BJ). Both have core potentials beyond Ne. On 1 measured peak cross section of a transition metal's compound, BEB on Hartree–Fock's levels is off by 0.30 Å² (2.0%), but that is too few to judge."], "members": [{"member": "CoCl2(C2H4) (L = C2H4, ethylene)", "BEB on Hartree–Fock's levels": 13.8, "BEB on G₀W₀'s levels": 14.9}, {"member": "CoCl2(PH3) (L = PH3, phosphine)", "BEB on Hartree–Fock's levels": 13.3, "BEB on G₀W₀'s levels": 14.4}, {"member": "CoCl2(PMe3) (L = PMe3, trimethylphosphine)", "BEB on Hartree–Fock's levels": 20.4, "BEB on G₀W₀'s levels": 22.6}, {"member": "CoCl2(AsH3) (L = AsH3, arsine)", "BEB on Hartree–Fock's levels": 13.9, "BEB on G₀W₀'s levels": 14.7}, {"member": "CoCl2(NH3) (L = NH3, ammine)", "BEB on Hartree–Fock's levels": 12.0, "BEB on G₀W₀'s levels": 13.2}, {"member": "CoCl2(NHMe2) (L = NHMe2, dimethylamine)", "BEB on Hartree–Fock's levels": 16.4, "BEB on G₀W₀'s levels": 18.1}, {"member": "CoCl2(NMe3) (L = NMe3, trimethylamine)", "BEB on Hartree–Fock's levels": 18.6, "BEB on G₀W₀'s levels": 20.7}, {"member": "CoCl2(py) (L = py, pyridine)", "BEB on Hartree–Fock's levels": 20.0, "BEB on G₀W₀'s levels": 22.3}, {"member": "CoCl2(NCMe) (L = NCMe, acetonitrile)", "BEB on Hartree–Fock's levels": 15.1, "BEB on G₀W₀'s levels": 16.2}, {"member": "CoCl2(tmeda) (L = tmeda, tetramethylethylenediamine)", "BEB on Hartree–Fock's levels": 28.2, "BEB on G₀W₀'s levels": 31.8}, {"member": "CoCl2(OH2) (L = OH2, aqua)", "BEB on Hartree–Fock's levels": 11.3, "BEB on G₀W₀'s levels": 12.4}, {"member": "CoCl2(OMe2) (L = OMe2, dimethyl ether)", "BEB on Hartree–Fock's levels": 15.6, "BEB on G₀W₀'s levels": 17.2}, {"member": "CoCl2(thf) (L = thf, tetrahydrofuran)", "BEB on Hartree–Fock's levels": 19.5, "BEB on G₀W₀'s levels": 21.6}, {"member": "CoCl2(SMe2) (L = SMe2, dimethyl sulfide)", "BEB on Hartree–Fock's levels": 17.8, "BEB on G₀W₀'s levels": 19.3}], "agreement": {"BEB on G₀W₀'s levels against BEB on Hartree–Fock's levels": {"on_each_member's_sign": {"agree": 14, "disagree": 0}, "on_each_pair's_order": {"agree": 90, "disagree": 1}, "mean_difference": 1.68, "mean_absolute_difference_as_percent_of_the_mean_size": 10.0, "mean_absolute_difference_in_changes_between_members_as_percent_of_their_mean_size": 16.4}}}, {"quantity": "the mean static electronic polarisability, in Å³", "methods_and_checks": ["ωB97M-V without its VV10 term, in PySCF, with all electrons in x2c-TZVPPall and diffuse functions. The polarisability is the electronic part alone, from the dipole in small static fields. The check that follows covers only the members that are marked as within it. On 16 measured polarisabilities (of hydrides, halides, three metallocenes and OsO4), ωB97M-V is off by a mean of 0.31 Å³ (3.6%), which passes the limit of 6% that was set beforehand, as do its trends."], "members": [{"member": "CoCl2(C2H4) (L = C2H4, ethylene)", "ωB97M-V": 12.0}, {"member": "CoCl2(PH3) (L = PH3, phosphine)", "ωB97M-V": 12.5}, {"member": "CoCl2(PMe3) (L = PMe3, trimethylphosphine)", "ωB97M-V": 17.8}, {"member": "CoCl2(AsH3) (L = AsH3, arsine)", "ωB97M-V": 13.3}, {"member": "CoCl2(NH3) (L = NH3, ammine)", "ωB97M-V": 10.1}, {"member": "CoCl2(NHMe2) (L = NHMe2, dimethylamine)", "ωB97M-V": 13.4}, {"member": "CoCl2(NMe3) (L = NMe3, trimethylamine)", "ωB97M-V": 15.1}, {"member": "CoCl2(py) (L = py, pyridine)", "ωB97M-V": 17.7}, {"member": "CoCl2(NCMe) (L = NCMe, acetonitrile)", "ωB97M-V": 12.9}, {"member": "CoCl2(tmeda) (L = tmeda, tetramethylethylenediamine)", "ωB97M-V": 21.4}, {"member": "CoCl2(OH2) (L = OH2, aqua)", "ωB97M-V": 9.45}, {"member": "CoCl2(OMe2) (L = OMe2, dimethyl ether)", "ωB97M-V": 12.9}, {"member": "CoCl2(thf) (L = thf, tetrahydrofuran)", "ωB97M-V": 15.7}, {"member": "CoCl2(SMe2) (L = SMe2, dimethyl sulfide)", "ωB97M-V": 15.2}]}]}